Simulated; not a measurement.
{"what": "The passage of one Ir atom through monolayer 1H-NbS₂ with one S vacancy in the upper face.", "series": ["Metals through monolayer 1H-NbS₂ with one S vacancy in the upper face (the metal changes)", "Ir through openings in monolayer 1H-NbS₂ (the opening changes)", "Ir through sheets with one chalcogen vacancy in the upper face (the sheet changes)"], "method": "Plane-wave PAW DFT in our DFT code, with a smooth cutoff about 570 eV, Gaussian smearing of 0.1 eV, a dipole correction and a search for lower electronic states at each minimum and top. Structures, and every value that names no other method, are from rev-vdW-DF2 on a shifted 2×2 k-mesh, at its own lattice constant. The values of r²SCAN+rVV10, RPBE are single points at those structures, and not their own minima or saddles. RPBE has no dispersion. In our tests r²SCAN+rVV10 made cells of this sheet magnetic with no guest, which is probably false and makes that method's values noisy. Each value under energies includes the change that rev-vdW-DF2 gave on a shifted 4×4 k-mesh. The periodic cell is neutral, with one guest, and the sheet free-standing, with no substrate, metal film or field. Energies are static, with no zero-point or thermal terms, and with collinear spin and no spin–orbit coupling.", "search": "The learned potential PET-MAD-S 1.6 proposed the structures: it dropped the atom on up to ten spots of each face (or of one, where they're alike) and put it at 16 random places in the sheet, all within 2.5 Å of the defect's middle, and relaxed 15 ways through, of which 2 had their minima relaxed in DFT. The minima and tops given here were then relaxed in rev-vdW-DF2, with every atom free and the cell fixed, the tops by a climbing elastic band. The atom was also dropped into the widest channel, and straight over the potential's best landing, in rev-vdW-DF2 itself. The path is the lowest over all those hops, which may be joined through copies by symmetry. Hops that looked far lower than the highest weren't climbed. No path was tried on which the atom stays behind in place of one of the sheet's, so a lower route may exist.", "lab_check": "The barriers are unchecked, as we found no measured one for a metal's passage through a known opening. Against related measurements, mostly on supported sheets or bulk crystals, r²SCAN+rVV10 missed two of our marks. Taking a top under the free atom's energy plus 0.3 eV as passable, it gave 4 of 5 reported outcomes (3 of them inferred with DFT's help), but not the only one that was blocked, Au at bilayer silica. For K on graphene it gave a binding 46% (0.46 eV) stronger, and a height just over 7% lower, than those on graphite, against marks of 25% and 7%. It met our marks on 6 bond lengths in graphene's holes (1.2% off on average; 4 are EXAFS fits of N-doped carbon powders) and on adatoms' sites and magnetism (5 of 6 right, but not Co's site).", "known_errors": "The search can miss a lower path or minimum. A second one, with other random starts and twice the effort, moved 5 of 58 random cases' barriers by over 0.1 eV: one down by 0.4 eV (53%), and four up by 8 to 14%. Another learned potential led DFT to a barrier over 0.1 eV lower in 2 of 27 (by 4 to 5%), and to such a deeper minimum in 1 of 28 (by 7% of its binding). Cells about twice as large moved 10 barriers by 0.05 eV on average (1.5% of their mean, but 45% of the smallest), and their binding energies by up to 7%, though the cases that depend most on the k-mesh weren't among them. In 4 cases VASP, on the same structures, differed by up to 0.02 eV in the barrier (at most 8%) and up to 0.13 eV in the binding energy (29% of that one).", "definitions": "A minimum counts if the guest has pulled none of the sheet's atoms from its place and lies within 3.3 Å of the defect's axis, or else only where no other was found. A landing is the lowest such one that an atom dropped from that side relaxed into, which can lie within the sheet, or at which the proposed paths stopped at over 2.1 Å from the middle on that side, if the way from there has the same top. A barrier is the path's top over that landing, so it leaves out the energy to get away again afterwards. The binding energy is the free atom's and the empty sheet's, less that of the deepest minimum that counts, which needn't lie on the path. A height is over the sheet's middle plane, as that lies about the atom. The solid metal is fcc Ir.", "empty_sheet": {"cell": "Nb16S31", "unstrained_lattice_constant_A": 3.332, "faces_are_alike": false, "widest_straight_channel_radius_to_the_nuclei_A": 1.91, "cell_moment_muB": {"rev-vdW-DF2": 0.0, "r²SCAN+rVV10": 0.02, "RPBE": 0.0}, "work_function_of_the_upper_face_eV": 6.08, "about": "This is the lowest form that was found from starts near the plain cut. One whose atoms have hopped to other sites could be lower.", "largest_move_as_the_opening_relaxed_A": 0.56}, "free_atom_moment_muB": {"rev-vdW-DF2": 3.0, "r²SCAN+rVV10": 3.0, "RPBE": 3.0}, "outcome": "On the way from below the atom meets a trap, out of which it has to climb about 1.5 eV in rev-vdW-DF2, more than the barrier from that side.", "energies": {"barrier_from_above_eV": {"rev-vdW-DF2": 1.82, "r²SCAN+rVV10": 2.02, "RPBE": 1.74}, "barrier_from_below_eV": {"rev-vdW-DF2": 0.97, "r²SCAN+rVV10": 1.17, "RPBE": 0.94}, "binding_energy_eV": {"rev-vdW-DF2": 6.56, "r²SCAN+rVV10": 6.39, "RPBE": 5.36}, "top_over_the_free_atom_eV": {"rev-vdW-DF2": -4.74, "r²SCAN+rVV10": -4.37, "RPBE": -3.63}, "deepest_minimum_over_the_solid_metal_eV": {"rev-vdW-DF2": 1.15}, "top_over_the_solid_metal_eV": {"rev-vdW-DF2": 2.97}, "deepest_minimum_over_an_adatom_on_the_perfect_sheet_eV": {"rev-vdW-DF2": -0.64, "r²SCAN+rVV10": -1.11, "RPBE": -0.66}, "top_over_an_adatom_on_the_perfect_sheet_eV": {"rev-vdW-DF2": 1.18, "r²SCAN+rVV10": 0.9, "RPBE": 1.08}}, "agreement": {"barrier_from_above": "The 3 functionals span 0.28 eV (15% of rev-vdW-DF2's value), and agree on the sign.", "binding_energy": "The 3 functionals span 1.20 eV (18% of rev-vdW-DF2's value), and agree on the sign.", "top_over_the_free_atom": "The 3 functionals span 1.11 eV (23% of rev-vdW-DF2's value), and agree on the sign."}, "rates": {"about": "log₁₀ of the passages a second of an atom at the upper landing, by Arrhenius's law with an assumed, and not calculated, attempt frequency of 10¹³ per second. It leaves out getting away on the far side, and the atom's leaving by easier ways.", "at_100_C": {"rev-vdW-DF2": -11.6, "r²SCAN+rVV10": -14.3, "RPBE": -10.5, "spread_in_decades": 3.8}, "at_400_C": {"rev-vdW-DF2": -0.6, "r²SCAN+rVV10": -2.1, "RPBE": 0.0, "spread_in_decades": 2.1}}, "landing_from_above": {"height_A": 1.56, "nearest_neighbours_A": {"Nb": [2.48, 2.49, 2.49]}, "guest_hirshfeld_moment_muB": 0.0, "guest_bader_charge_e": -0.63, "largest_move_of_a_sheet_atom_A": 0.65, "cell_moment_muB": {"rev-vdW-DF2": 0.0, "r²SCAN+rVV10": 0.85, "RPBE": 0.73}, "work_function_of_the_upper_face_eV": 6.08}, "landing_from_below": {"height_A": -1.86, "nearest_neighbours_A": {"S": [2.19, 2.3, 2.3], "Nb": [2.67, 2.68, 2.84]}, "guest_hirshfeld_moment_muB": 0.0, "guest_bader_charge_e": -0.12, "largest_move_of_a_sheet_atom_A": 0.31, "cell_moment_muB": {"rev-vdW-DF2": 0.0, "r²SCAN+rVV10": 2.3, "RPBE": 0.0}, "work_function_of_the_upper_face_eV": 6.04}, "top_of_the_path": {"height_A": -0.67, "nearest_neighbours_A": {"S": [2.29, 2.38, 2.45], "Nb": [2.63, 2.67, 2.72]}, "guest_hirshfeld_moment_muB": 0.0, "guest_bader_charge_e": -0.22, "sheet_bonds_opened": ["Nb–S from 2.38 to 3.73 Å", "Nb–S from 2.43 to 3.16 Å", "Nb–S from 2.49 to 4.39 Å"], "sheet_bonds_made": ["Nb–S from 3.93 to 2.46 Å"], "largest_move_of_a_sheet_atom_A": 1.84, "cell_moment_muB": {"rev-vdW-DF2": 0.0, "r²SCAN+rVV10": 0.93, "RPBE": 0.0}, "work_function_of_the_upper_face_eV": 5.87, "energy_of_bending_the_sheet_alone_eV": 2.81}, "path": {"about": "From above to below, in rev-vdW-DF2, without the finer mesh. Energies count from the landing from above, and the images' include the smearing's entropy.", "steps": [{"minimum_eV": 0.0, "height_A": 1.56, "nearest_neighbours_A": {"Nb": [2.48, 2.49, 2.49]}}, {"hop": "climbed", "top_eV": 1.31, "images_height_A": [1.56, 0.98, 0.97, 0.92, 0.41, 0.44, 0.67, 0.54, 0.34], "images_eV": [0.0, 0.35, 0.47, 0.92, 0.94, 0.9, 1.31, 0.84, 0.59], "images_cell_moment_muB": [0, 0, 0, 0, 0, 0, 0, 0, 0]}, {"minimum_eV": 0.59, "height_A": 0.34, "nearest_neighbours_A": {"S": [2.32, 2.39, 2.4, 2.41], "Nb": [2.7, 2.83, 2.93]}}, {"hop": "climbed", "top_eV": 1.86, "images_height_A": [0.34, 0.25, 0.25, -0.05, -0.28, -0.42, -0.67, -0.93], "images_eV": [0.59, 0.72, 1.16, 1.75, 1.7, 1.69, 1.87, 1.81], "images_cell_moment_muB": [0, 0, 0, 0, 0, 0, 0, 0], "its_dips_relaxed": [{"minimum_eV": 1.66, "height_A": -0.37, "nearest_neighbours_A": {"S": [2.33, 2.38, 2.4, 2.5], "Nb": [2.64, 2.69, 2.7]}}]}, {"minimum_eV": 1.8, "height_A": -0.93, "nearest_neighbours_A": {"S": [2.27, 2.37, 2.45], "Nb": [2.61, 2.67, 2.77]}}, {"hop": "climbed", "top_eV": 1.85, "images_height_A": [-0.93, -1.15, -1.29, -1.33, -1.26, -1.1, -1.11], "images_eV": [1.81, 1.86, 1.73, 1.08, 0.58, 0.4, 0.35], "images_cell_moment_muB": [0, 0, 0, 0, 0, 0, 0]}, {"minimum_eV": 0.34, "height_A": -1.11, "nearest_neighbours_A": {"S": [2.33], "Nb": [2.49, 2.61, 2.62]}}, {"hop": "climbed", "top_eV": 1.07, "images_height_A": [-1.11, -1.09, -1.31, -1.54, -1.86], "images_eV": [0.35, 0.4, 0.65, 1.07, 0.89], "images_cell_moment_muB": [0, 0, 0, 0, 0]}, {"minimum_eV": 0.88, "height_A": -1.86, "nearest_neighbours_A": {"S": [2.19, 2.3, 2.3], "Nb": [2.67, 2.68, 2.84]}}], "crosses_this_far_from_the_axis_A": 1.5, "higher_paths_tops_eV": [2.57]}, "structures": {"about": "Cartesian positions in Å, from rev-vdW-DF2, of the guest and of 24 of the sheet's atoms about its way.", "cell": [[13.329, 0.0, 0.0], [-6.664, 11.543, 0.0], [0.0, 0.0, 17.0]], "empty": ["Nb -1.89 1.09 -0.05", "S 0.00 0.00 -1.00", "Nb -3.37 3.80 0.00", "S -1.65 2.89 1.57", "S -1.70 2.93 -1.62", "Nb 0.01 -2.19 -0.06", "S 1.67 -2.87 1.56", "S 1.69 -2.93 -1.63", "Nb 1.90 1.09 -0.06", "S 3.32 -0.01 1.56", "S 3.38 0.00 -1.63", "Nb 0.00 3.83 -0.02", "S 1.65 2.88 1.57", "S 1.69 2.93 -1.63", "Nb 3.33 -1.92 -0.03", "S -4.97 -2.87 1.56", "S -4.99 -2.88 -1.57", "Nb -4.98 1.02 0.00", "S -3.33 -0.01 1.57", "S -3.38 0.00 -1.62", "Nb -1.61 -4.82 0.00", "Nb -3.31 -1.92 -0.02", "S -1.67 -2.87 1.57", "S -1.69 -2.93 -1.63"], "landing_from_above": ["Ir -0.01 -0.01 1.50", "Nb -1.69 0.98 -0.05", "S 0.01 0.00 -1.66", "Nb -3.37 3.86 0.00", "S -1.65 2.89 1.54", "S -1.65 2.93 -1.57", "Nb 0.00 -1.96 -0.05", "S 1.67 -2.87 1.54", "S 1.71 -2.89 -1.57", "Nb 1.68 0.97 -0.03", "S 3.33 -0.01 1.56", "S 3.35 -0.02 -1.57", "Nb 0.01 3.89 0.00", "S 1.65 2.89 1.56", "S 1.65 2.91 -1.57", "Nb 3.37 -1.94 0.00", "S -5.00 -2.89 1.58", "S -5.02 -2.90 -1.55", "Nb -5.00 0.97 0.00", "S -3.32 -0.01 1.55", "S -3.35 -0.03 -1.58", "Nb -1.66 -4.82 0.00", "Nb -3.36 -1.94 -0.01", "S -1.67 -2.87 1.56", "S -1.70 -2.89 -1.58"], "landing_from_below": ["Ir -1.47 -0.85 -1.91", "Nb -1.95 1.11 -0.16", "S 0.17 0.09 -0.82", "Nb -3.33 3.83 0.03", "S -1.61 2.84 1.55", "S -1.70 2.99 -1.65", "Nb 0.00 -2.24 -0.15", "S 1.65 -2.82 1.55", "S 1.74 -2.97 -1.64", "Nb 1.96 1.14 0.13", "S 3.39 -0.04 1.66", "S 3.38 0.03 -1.53", "Nb -0.01 3.85 0.00", "S 1.66 2.97 1.66", "S 1.72 2.92 -1.54", "Nb 3.32 -1.92 0.00", "S -4.94 -2.85 1.52", "S -5.06 -2.92 -1.67", "Nb -5.03 0.99 -0.02", "S -3.32 -0.04 1.44", "S -3.57 0.09 -1.85", "Nb -1.66 -4.84 -0.02", "Nb -3.43 -1.98 -0.19", "S -1.70 -2.86 1.44", "S -1.70 -3.14 -1.84"], "top_of_the_path": ["Ir -1.40 -0.39 -0.91", "Nb -2.45 2.01 -1.12", "S 0.02 0.01 0.84", "Nb -3.69 4.02 0.78", "S -1.61 2.88 0.94", "S -1.09 2.98 -2.60", "Nb -0.01 -2.28 0.34", "S 1.80 -2.90 1.80", "S 1.65 -2.97 -1.38", "Nb 1.88 1.02 -0.25", "S 3.28 0.06 1.50", "S 3.38 -0.14 -1.68", "Nb 0.13 3.89 -0.47", "S 1.62 2.89 1.28", "S 1.87 2.87 -1.86", "Nb 3.34 -1.96 0.06", "S -5.01 -2.92 1.52", "S -5.03 -2.91 -1.66", "Nb -5.13 0.84 0.04", "S -3.25 0.06 1.24", "S -3.52 -0.07 -1.95", "Nb -1.67 -4.85 0.03", "Nb -3.44 -2.01 -0.09", "S -1.82 -3.00 1.69", "S -1.52 -2.75 -1.58"]}, "run_times": ["relaxation with rev-vdW-DF2 in our DFT code (3 atoms): 11 s on 8 vCPUs (AMD EPYC).", "starting structures, relaxed by the learned potential PET-MAD-S 1.6 (47 atoms): 49 s on 4 vCPUs (AMD EPYC).", "rev-vdW-DF2 relaxations in our DFT code, with searches for lower electronic states, 36 runs (47 to 48 atoms): 53 to 665 s each on 16 vCPUs (AMD EPYC, Intel Xeon).", "a search for resting places and paths, by the learned potential PET-MAD-S 1.6 (48 atoms): 1,252 s on 8 vCPUs (AMD EPYC).", "rev-vdW-DF2 climbing elastic band in our DFT code, with a search for lower electronic states at its top, 8 runs (48 atoms): 480 to 1,133 s each on 16 vCPUs (AMD EPYC, Intel Xeon).", "single points in our DFT code, with searches for lower electronic states, by rev-vdW-DF2, r²SCAN+rVV10, RPBE, 5 runs (1 to 48 atoms): 171 to 4,019 s each on 16 vCPUs (AMD EPYC, Intel Xeon).", "single points in our DFT code, with searches for lower electronic states, by rev-vdW-DF2 (47 atoms): 180 s on 16 vCPUs (AMD EPYC).", "rev-vdW-DF2 relaxation of the solid metal in our DFT code (1 atoms): 10 s on 8 vCPUs (AMD EPYC)."]}